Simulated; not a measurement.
{"formula": "InSnBi2", "space_group": "Fm-3m", "property": "Bader charges", "method": {"name": "r²SCAN+rVV10, with Bader's analysis of the density", "program": "our DFT code", "known_error": "In our tests on over 100 crystals, our DFT code's and VASP's mean charges of an element differed by 0.01 e in the median, and by about 0.3 e at most, in perchlorates, where our DFT code's match a calculation with all the electrons."}, "notes": ["A Bader charge is not an oxidation state: in a salt it's usually smaller, and in an alloy it also counts how the atoms share the space.", "Our own script averages the atoms' charges, and gives any maximum of the density on a bond between two like atoms of a non-metal or metalloid to those atoms.", "Electrons between the atoms, as in an electride, count as an atom's unless the density has a maximum there.", "The values leave out spin–orbit coupling."], "structure": {"cell": {"a": 7.712}, "sites": [["In", "4a", 0, 0, 0], ["Sn", "4b", 0.5, 0.5, 0.5], ["Bi", "8c", 0.25, 0.25, 0.25]], "relaxed_in": "r²SCAN+rVV10", "starting_structure": "a calculated one from the Alexandria database"}, "values": {"mean_charges_e": {"In": 0.21, "Sn": 0.11, "Bi": -0.16}, "mean_basin_volumes_Å3": {"In": 25.1, "Sn": 27.1, "Bi": 31.2}}, "ground_state": {"method": "r²SCAN+rVV10", "program": "our DFT code", "energy_above_hull_meV_per_atom": 164, "magnetic_order": "none"}, "run_times": {"this_property": ["Our DFT code, r²SCAN+rVV10 single point with Bader charges (4 atoms, 12×12×12 k-mesh): 18 s on 4 vCPUs (Intel Xeon)."]}}